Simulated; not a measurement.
{"formula": "C16H14Cl2N2", "space_group": "P-1", "property": "electric field gradients and quadrupole couplings", "method": {"name": "r²SCAN+rVV10", "program": "dft", "known_error": "In our tests on 74 crystals, 83 quadrupole couplings of various elements lay typically 10% from the measured ones, and within 25% four times in five, though small ones can be far off."}, "notes": ["The gradients are for atoms at rest. Vzz is the tensor's principal value of largest size. A coupling is the size of eQVzz/h, for the isotope's tabulated quadrupole moment Q (Stone, IAEA, INDC(NDS)-0833, 2021). A site's number counts its element's sites in the structure's order.", "Our tests had no ²H, and no ¹⁴N in a molecule. Where water or a CH₃, NH₃ or NH₄ group turns, a measured coupling is an average, and can be far smaller.", "The remaining notes are on the crystal's structure and ground state.", "In a crystal of molecules, the gap in r²SCAN+rVV10 was typically 35 to 45% narrower than by G₀W₀ in our tests."], "caution": "Some of these results are doubtful; see the notes after them.", "structure": {"cell": {"a": 6.846, "b": 9.954, "c": 10.116, "alpha": 86.89, "beta": 85.58, "gamma": 75.7}, "sites": [["C", "2i", 0.0215, 0.3005, 0.2922], ["C", "2i", 0.0258, 0.5304, 0.1932], ["C", "2i", 0.1041, 0.566, 0.3206], ["C", "2i", 0.1719, 0.2685, 0.3991], ["C", "2i", 0.1742, 0.1514, 0.4818], ["C", "2i", 0.2644, 0.322, 0.1109], ["C", "2i", 0.2718, 0.2182, 0.0222], ["C", "2i", 0.3048, 0.3515, 0.4195], ["C", "2i", 0.3074, 0.1165, 0.5815], ["C", "2i", 0.378, 0.7013, 0.9388], ["C", "2i", 0.3771, 0.8021, 0.0286], ["C", "2i", 0.4492, 0.1559, 0.9515], ["C", "2i", 0.4423, 0.3619, 0.1323], ["C", "2i", 0.4426, 0.3114, 0.5177], ["C", "2i", 0.4459, 0.1942, 0.599], ["C", "2i", 0.45, 0.4677, 0.2332], ["H", "2i", -0.001, 0.7983, 0.7395], ["H", "2i", 0.0009, 0.5534, 0.4053], ["H", "2i", 0.0709, 0.0874, 0.4668], ["H", "2i", 0.0918, 0.5767, 0.106], ["H", "2i", 0.1261, 0.6433, 0.6645], ["H", "2i", 0.1381, 0.427, 0.8066], ["H", "2i", 0.1108, 0.6749, 0.3164], ["H", "2i", 0.1339, 0.1879, 0.0071], ["H", "2i", 0.2389, 0.6725, 0.9218], ["H", "2i", 0.3981, 0.5586, 0.7308], ["H", "2i", 0.4299, 0.5713, 0.1855], ["H", "2i", 0.4522, 0.0761, 0.8825], ["H", "2i", 0.4466, 0.8358, 0.3252], ["H", "2i", 0.4549, 0.6238, 0.467], ["N", "2i", 0.0727, 0.3811, 0.1759], ["N", "2i", 0.3028, 0.4781, 0.3463], ["Cl", "2i", 0.1546, 0.8798, 0.1198], ["Cl", "2i", 0.302, 0.9721, 0.686]], "relaxed_in": "r²SCAN+rVV10", "starting_structure": "a measured one from the Crystallography Open Database"}, "values": {"sites": {"C1": {"Vzz_1e21_V_per_m2": 2.15, "asymmetry": 0.53}, "C2": {"Vzz_1e21_V_per_m2": 2.49, "asymmetry": 0.21}, "C3": {"Vzz_1e21_V_per_m2": 2.54, "asymmetry": 0.24}, "C4": {"Vzz_1e21_V_per_m2": 2.53, "asymmetry": 0.27}, "C5": {"Vzz_1e21_V_per_m2": 2.12, "asymmetry": 0.19}, "C6": {"Vzz_1e21_V_per_m2": -2.4, "asymmetry": 0.38}, "C7": {"Vzz_1e21_V_per_m2": 2.91, "asymmetry": 0.07}, "C8": {"Vzz_1e21_V_per_m2": -2.33, "asymmetry": 0.37}, "C9": {"Vzz_1e21_V_per_m2": -3.52, "asymmetry": 0.8}, "C10": {"Vzz_1e21_V_per_m2": 2.21, "asymmetry": 0.17}, "C11": {"Vzz_1e21_V_per_m2": -3.52, "asymmetry": 0.86}, "C12": {"Vzz_1e21_V_per_m2": 2.6, "asymmetry": 0.27}, "C13": {"Vzz_1e21_V_per_m2": 2.52, "asymmetry": 0.23}, "C14": {"Vzz_1e21_V_per_m2": 2.93, "asymmetry": 0.04}, "C15": {"Vzz_1e21_V_per_m2": 2.41, "asymmetry": 0.27}, "C16": {"Vzz_1e21_V_per_m2": 2.16, "asymmetry": 0.61}, "H1": {"Vzz_1e21_V_per_m2": 2.66, "asymmetry": 0.07, "isotope": "2H", "quadrupole_coupling_size_MHz": 0.184, "highest_NQR_line_MHz": 0.141}, "H2": {"Vzz_1e21_V_per_m2": 2.74, "asymmetry": 0.06, "isotope": "2H", "quadrupole_coupling_size_MHz": 0.189, "highest_NQR_line_MHz": 0.145}, "H3": {"Vzz_1e21_V_per_m2": 2.88, "asymmetry": 0.08, "isotope": "2H", "quadrupole_coupling_size_MHz": 0.199, "highest_NQR_line_MHz": 0.153}, "H4": {"Vzz_1e21_V_per_m2": 2.72, "asymmetry": 0.06, "isotope": "2H", "quadrupole_coupling_size_MHz": 0.188, "highest_NQR_line_MHz": 0.144}, "H5": {"Vzz_1e21_V_per_m2": 2.68, "asymmetry": 0.06, "isotope": "2H", "quadrupole_coupling_size_MHz": 0.185, "highest_NQR_line_MHz": 0.142}, "H6": {"Vzz_1e21_V_per_m2": 2.66, "asymmetry": 0.05, "isotope": "2H", "quadrupole_coupling_size_MHz": 0.184, "highest_NQR_line_MHz": 0.141}, "H7": {"Vzz_1e21_V_per_m2": 2.67, "asymmetry": 0.06, "isotope": "2H", "quadrupole_coupling_size_MHz": 0.185, "highest_NQR_line_MHz": 0.141}, "H8": {"Vzz_1e21_V_per_m2": 2.85, "asymmetry": 0.06, "isotope": "2H", "quadrupole_coupling_size_MHz": 0.197, "highest_NQR_line_MHz": 0.151}, "H9": {"Vzz_1e21_V_per_m2": 2.71, "asymmetry": 0.08, "isotope": "2H", "quadrupole_coupling_size_MHz": 0.187, "highest_NQR_line_MHz": 0.144}, "H10": {"Vzz_1e21_V_per_m2": 2.74, "asymmetry": 0.06, "isotope": "2H", "quadrupole_coupling_size_MHz": 0.189, "highest_NQR_line_MHz": 0.145}, "H11": {"Vzz_1e21_V_per_m2": 2.65, "asymmetry": 0.06, "isotope": "2H", "quadrupole_coupling_size_MHz": 0.183, "highest_NQR_line_MHz": 0.14}, "H12": {"Vzz_1e21_V_per_m2": 2.86, "asymmetry": 0.06, "isotope": "2H", "quadrupole_coupling_size_MHz": 0.198, "highest_NQR_line_MHz": 0.151}, "H13": {"Vzz_1e21_V_per_m2": 2.88, "asymmetry": 0.07, "isotope": "2H", "quadrupole_coupling_size_MHz": 0.199, "highest_NQR_line_MHz": 0.153}, "H14": {"Vzz_1e21_V_per_m2": 2.69, "asymmetry": 0.06, "isotope": "2H", "quadrupole_coupling_size_MHz": 0.186, "highest_NQR_line_MHz": 0.142}, "N1": {"Vzz_1e21_V_per_m2": -12.7, "asymmetry": 0.04, "isotope": "14N", "quadrupole_coupling_size_MHz": 6.26, "highest_NQR_line_MHz": 4.75}, "N2": {"Vzz_1e21_V_per_m2": -12.8, "asymmetry": 0.03, "isotope": "14N", "quadrupole_coupling_size_MHz": 6.35, "highest_NQR_line_MHz": 4.81}, "Cl1": {"Vzz_1e21_V_per_m2": 34.3, "asymmetry": 0.09, "Vzz_axis": "towards a neighbouring C", "isotope": "35Cl", "quadrupole_coupling_size_MHz": 67.8, "highest_NQR_line_MHz": 33.9}, "Cl2": {"Vzz_1e21_V_per_m2": 34.7, "asymmetry": 0.08, "Vzz_axis": "towards a neighbouring C", "isotope": "35Cl", "quadrupole_coupling_size_MHz": 68.6, "highest_NQR_line_MHz": 34.3}}}, "ground_state": {"method": "r²SCAN+rVV10", "program": "dft", "energy_above_hull_meV_per_atom": 283, "magnetic_order": "none"}, "notes_on_the_results": {"notes": ["By Löwdin's projections, Cl1's p orbital along the axis of Vzz holds 1.28 electrons, and the two across it 1.94 each on average; Cl2's p orbital along the axis of Vzz holds 1.28 electrons, and the two across it 1.94 each on average. These counts move charge from anions to cations, so they compare only between sites with like neighbours, and to about 0.03 electron. In our tests such counts followed large changes of a gradient, but not always those of about 10%.", "Where the asymmetry is near 1, Vzz's sign and axis say little."]}, "run_times": {"this_property": ["r²SCAN+rVV10 single point with electric field gradients (68 atoms, 72 k-points): 41 s on 16 vCPUs (Intel Xeon).", "r²SCAN+rVV10 single point (68 atoms, 72 k-points): 37 s on 16 vCPUs (AMD EPYC).", "Together these used 21 vCPU-minutes."]}}